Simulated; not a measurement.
{"film": "amorphous In–Ga–Zn oxide (In:Ga:Zn = 5:1:3)", "defect": "two H in an oxygen vacancy", "method": "Plane-wave PAW DFT in VASP 6.6.1, with the potentials In_d, Ga_d_GW, Zn, O and H, at 450 eV, in a periodic amorphous cell of about 72 metal atoms, made self-consistent at the one k-point (¼, ¼, ¼). Each run begins with a rough one in PBEsol, which in a charged cell gives a BRMIX warning, as it starts from neutral atoms. Every run is a single point at a structure that r²SCAN relaxed in our DFT code, in a cell that a learned potential had quenched. A defect's structure is a minimum from a search about one site. It needn't be the lowest there, nor its charge the stable one. The cell has one defect for about 100 O, and a uniform background cancels any charge. Its O are matched to the perfect film's by the least movement, which also names any vacant site, and a distance from the defect is from the nearest of that site and its H. r²SCAN and LAK are meta-GGAs, and HSE06 is a screened hybrid. A shift is a core electron's binding energy, as XPS sees it, less its element's mean in the perfect cell. An initial-state shift has no hole, and is that of the depth of r²SCAN's 1s level, for the metals too. A shift with the hole comes from the cost in total energy of taking an electron from one atom's O 1s, In 3d, Ga 2p or Zn 2p shell and out of the cell, while the valence electrons relax, without spin, and the atoms and the other core electrons are held. That cost less the 1s level's depth is set against its mean over eight O, or two atoms of that metal, drawn at random from the perfect cell, and the difference is added to the initial-state shift. A defect's cell is aligned with the perfect one on the levels of the half of the atoms that lie furthest from the defect. The atoms described are any hydroxyl's O, the nearest metal to any H on metal and, where electrons are trapped, the nearby metal or pair of metals whose spheres gain most s electrons in r²SCAN. Beside an H, those must also match the metals that hold the electrons in our DFT code. If that leaves no O or no metal, the most changed one is added, which is that within 4 Å whose 1s level the defect moves most, up or down. In, Ga and Zn count as bonded to O within 2.65, 2.35 and 2.5 Å, and to H within 2.45, 2.2 and 2.25, and H to O within 1.3.", "film's_making": "The film is modelled by 6 cubic, periodic and stoichiometric cells of 168 atoms, with no surface and no hydrogen of their own. A learned potential cooled each from a melt, at 10 K/ps from 1,900 to 700 K, at no pressure. 2 more of this film's cells were dropped for beginning to crystallise. r²SCAN relaxed the cells to zero pressure, though a cube keeps a shear stress of about 1 GPa, and aged them: it put a vacancy (neutral, and +2) or a proton at each O, or a hydride beside each metal atom, relaxed, undid that and relaxed again, and kept any form that was over 0.04 eV lower with no O–O or metal–metal bond. A wider search can still find lower ones. A sputtered or ALD film isn't made so, and its structure may differ.", "known_errors": "An initial-state shift can have the wrong sign beside a defect: in our first 450 or so defects, r²SCAN's hole added 0.4 to 1.0 eV at a hydroxyl, and took 0.3 to 1.0 eV from a metal with trapped electrons, 0.2 ± 0.1 from a hydride's metal and 0.1 ± 0.2 from an O beside a vacancy. Beside a charged defect that was alone, with no free carriers, the shifts would be roughly 0.2 eV higher for each positive charge and lower for each negative one, which can be 100% of them, and that isn't added. The few drawn atoms leave the zero of the shifts with a hole unsure by about 0.04 eV, or 8% of a shift of 0.5 eV. In five defects' cells, a cutoff of 600 eV or four k-points moved r²SCAN's shifts by at most 0.01 eV, or 2% of their mean size. Between gases, such shifts were within about 5% of those of PySCF with all electrons, though each metal had only two or three gases. No larger cell was tried, and no second code has repeated a film.", "lab_check": "Against hydroxyls' measured O 1s shifts in eight crystalline hydroxides and oxyhydroxides, r²SCAN's were 14% (0.16 eV) off on average, mostly too small, which passes our bar of 25%. LAK's and HSE06's were 12% off. In amorphous InGaZnO₄, ZnGa₂O₄ and ZnAl₂O₄, seven separations of O 1s from a metal's line, less the same in that metal's own oxide, were 92% (0.23 eV) off in r²SCAN, which misses that bar, though the sources themselves scatter by 0.1 to 0.3 eV. The shifts of metal–metal bonds in GaSe and InSe had the right sign and were 33% too small, but are too few for a test. No shift at a vacancy or a hydride was checked.", "series": "XPS shifts: pairs of H in oxygen vacancies in amorphous In–Ga–Zn oxide (In:Ga:Zn = 5:1:3)", "cell": {"name": "cell 6, site 143", "atoms_with_no_defect": "In40 Ga8 Zn24 O96", "side_Å": 12.89, "film's_density_g/cm³": 6.31}, "charge": "0", "hydrogen_is": "two H on metals", "metals_about_the_vacant_site_in_the_perfect_film": "In2Zn2", "atoms_within_4_Å_of_the_defect_or_described_below,_by_their_numbers_in_this_cell,_xyz_in_Å": "the vacant site: -0.68 -0.03 -0.69; H 167: 0.00 0.00 0.00; H 168: -1.77 0.40 -1.39; Zn 55: -2.94 -0.23 -0.40; Zn 64: -1.95 -0.22 -2.99; In 39: -0.59 1.69 0.43; In 19: 0.01 -1.76 0.81; O 142: -3.73 1.57 -0.33; O 96: -1.21 1.36 -3.71; O 90: -2.16 -1.45 0.90; O 147: 2.26 -0.79 -1.25; O 83: 0.88 1.74 1.88; O 125: 1.96 -1.36 1.46; O 141: -2.33 -2.04 -2.81; Zn 69: -1.07 3.00 -2.70; O 162: -1.84 1.12 2.09; In 13: -4.33 1.71 -2.36; O 103: 0.09 -3.02 -0.92; O 144: -3.98 0.05 -3.57; O 101: -4.43 -1.41 -0.78; O 74: 0.02 3.22 -1.01; In 27: 3.41 -0.10 0.35; O 154: -3.11 3.45 -2.26; O 161: 0.74 -1.80 -3.32; Ga 47: -2.18 -0.63 2.64; In 23: 2.16 0.03 -3.15; O 128: -0.85 -1.87 3.17; Zn 57: -3.15 3.78 -0.36; O 164: -1.64 3.44 0.87; In 14: -0.12 1.36 3.65; In 15: 2.01 -2.81 -1.84; O 120: 1.74 2.05 -3.04; In 12: -0.78 -3.36 -2.88; In 5: 2.08 3.16 -1.28", "atoms": [{"line": "O 1s of atom 144", "is": "the most changed O within 4 Å", "neighbours_(and_how_many_O_each_metal_has)": "In at 2.08 Å (5 O), In at 2.09 Å (5 O), Zn at 2.13 Å (3 O), In at 2.45 Å (6 O)", "from_the_defect_Å": 3.12, "in_the_perfect_film": "In at 2.05 Å (5 O), In at 2.05 Å (5 O), In at 2.21 Å (6 O)", "moved_from_there_Å": 0.29, "initial-state_shift_in_r²SCAN_eV": 0.32, "of_which_the_change_from_the_perfect_film_eV": 0.55, "shift_with_the_hole_eV": {"r²SCAN": 0.23, "LAK": 0.26, "HSE06": 0.27}}, {"line": "In 3d of atom 39", "is": "the nearest metal to an H on metal", "neighbours": "O at 2.06, 2.09, 2.15 and 2.19 Å; H at 1.84 Å; nearest metal Zn at 3.15 Å", "from_the_defect_Å": 1.84, "in_the_perfect_film": "O at 2.06, 2.08, 2.08, 2.15 and 2.22 Å; nearest metal Zn at 3.20 Å", "moved_from_there_Å": 0.14, "initial-state_shift_in_r²SCAN_eV": 0.09, "of_which_the_change_from_the_perfect_film_eV": 0.41, "shift_with_the_hole_eV": {"r²SCAN": -0.13, "LAK": -0.16, "HSE06": -0.1}}, {"line": "Zn 2p of atom 55", "is": "the nearest metal to an H on metal", "neighbours": "O at 1.94, 1.95 and 1.97 Å; H at 1.66 Å; nearest metal Zn at 2.77 Å", "from_the_defect_Å": 1.66, "in_the_perfect_film": "O at 1.97, 1.99, 2.00, 2.12 and 2.26 Å; nearest metal Zn at 2.81 Å", "moved_from_there_Å": 0.39, "initial-state_shift_in_r²SCAN_eV": 0.63, "of_which_the_change_from_the_perfect_film_eV": 0.75, "shift_with_the_hole_eV": {"r²SCAN": 0.28, "LAK": 0.23, "HSE06": 0.28}}], "other_atoms_within_4_Å": {"columns": "the atom (and its neighbours), its distance from the defect in Å, its initial-state shift in r²SCAN, and the change in that from the perfect film, in eV", "rows": ["Zn 64 (3 O and 1 H, was 4 O) 1.73 0.61 0.27", "In 19 (5 O and 1 H, was 5 O) 1.94 0.45 0.07", "O 142 (In2Zn2, was In2Zn) 2.51 -0.15 -0.12", "O 96 (GaZn2) 2.57 0.00 -0.45", "O 90 (InGaZn2) 2.60 0.43 0.25", "O 147 (In3) 2.70 -0.56 -0.21", "O 83 (In3) 2.71 -0.61 -0.08", "O 125 (In4) 2.79 -0.22 -0.08", "O 141 (In2Zn, was In2Zn2) 2.89 -0.27 -0.20", "Zn 69 (4 O) 2.99 0.05 -0.14", "O 162 (In3Ga) 3.00 -0.27 0.04", "In 13 (5 O) 3.03 0.25 0.08", "O 103 (In4) 3.09 0.11 -0.10", "O 101 (InGaZn2) 3.28 -0.01 0.21", "O 74 (In2Zn2) 3.34 0.48 0.06", "In 27 (5 O) 3.43 0.11 -0.05", "O 154 (In2Zn2) 3.44 0.17 -0.03", "O 161 (In4, was In4Zn) 3.47 -0.16 -0.52", "Ga 47 (5 O) 3.48 -0.16 0.10", "In 23 (5 O) 3.76 -0.10 -0.17", "O 128 (In2Ga2, was InGa2) 3.77 -0.01 0.25", "Zn 57 (5 O, was 4 O) 3.78 -0.15 -0.18", "O 164 (In2Zn2) 3.79 -0.30 -0.02", "In 14 (6 O) 3.90 -0.12 0.09", "In 15 (6 O) 3.92 -0.36 -0.16", "O 120 (In2Zn) 3.96 -0.29 -0.17", "In 12 (5 O) 3.99 -0.12 -0.27", "In 5 (5 O) 3.99 0.06 -0.02"]}, "initial-state_shifts_in_r²SCAN_of_the_cell's_95_O": {"mean_change_from_the_perfect_film_of_the_17_within_4_Å_eV": -0.04, "greatest_eV": {"here": 0.6, "at_the_same_sites_in_the_perfect_film": 0.65}, "number_over_+0.8_eV": {"here": 0, "at_the_same_sites_in_the_perfect_film": 0}}, "mean_seconds_for_one_hole_on_16_vCPUs,_with_the_last_two_starting_from_r²SCAN's_orbitals": {"the start in PBEsol": 284, "r²SCAN": 516, "LAK": 621, "HSE06": 2829}, "run_times": ["r²SCAN ground state, with core levels and field gradients, in VASP, 2 runs (168 to 169 atoms): 766 to 816 s each on 16 vCPUs (AMD EPYC, Intel Xeon).", "single points with a core hole in r²SCAN, then LAK, then HSE06, in VASP, 3 runs (169 atoms): 4,093 to 4,555 s each on 16 vCPUs (AMD EPYC, Intel Xeon).", "LAK ground state, with core levels and field gradients, in VASP (169 atoms): 702 s on 16 vCPUs (Intel Xeon).", "HSE06 ground state, with core levels and field gradients, in VASP (169 atoms): 3,418 s on 16 vCPUs (AMD EPYC)."]}